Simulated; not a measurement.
{"material": "Hf0.5Zr0.5O2 with W on 12.5% of the cation sites and compensating vacancies on 6.25% of the cation sites, stress-free", "wanted": "its permittivity, stiffness and piezoelectric constants", "series": ["Hf0.5Zr0.5O2 with 2n W on cation sites and n cation vacancies, in a cell of 32 formula units, stress-free: the number n changes", "Fluorite oxides with 4 W on cation sites and 2 cation vacancies, in a cell of 32 formula units, stress-free: the host changes"], "method": "Plane-wave PAW DFT in our DFT code, at 0 K, in a neutral periodic cell of 32 formula units, Zr14Hf12W4O64, with a smooth cutoff centred at 570 eV (510 in HSE06). Structures were searched with the learned potential PET-MAD, and relaxed on the forces of r²SCAN+rVV10. The cations are in one fixed quasi-random arrangement. Vacancies and guest anions are on the lowest sites that a search of each stress-free phase found. The search for the tetragonal phase leans against forms in which Hf and Zr lose their eighth bond, so such a form can lie lower. The cell's edges are relaxed and its angles held, but for the monoclinic one. Values in r²SCAN, PBEsol, LDA and HSE06 are each relaxed again in that functional, on its own lattice. Gaps are between the last filled and the first empty level on four k-points that include Γ, after a search for lower electronic states. Optical permittivities and Born charges are by perturbation theory, on k-points that our DFT code refines. The ions' harmonic response, the stiffness and the Berry phases are by finite differences on the k-point (¼, ¼, ¼), and in HSE06 on those four points.", "definitions": "Permittivities are relative and at fixed strain, stiffnesses are at fixed field, and piezoelectric constants are the proper ones. All are those of one domain, with no part from moving walls, hopping defects or a change of phase. Axes 1, 2 and 3 are x, y and z, which lie along or near each cell's a, b and c. In the polar phase a is the long axis, and c points along the polarisation as counted from the fluorite structure. The tetragonal phase has a cell like the fluorite's, and its fourfold axis is that of its largest shift, which is usually a. d33f is along c, with the plane across it clamped. A mean is a third of the trace. The effective polar frequency is that at which one vibration with all the Born charges' strength would give the ions' part of the permittivity. The shifts are means along axis 3, for a field or a strain along it, and linearity is tested only there. Coordinations are Hoppe's effective ones.", "known_errors": ["Mean errors of r²SCAN+rVV10 against measurements at room temperature, with marks that were set beforehand: monoclinic and polar fluorites' static permittivity, 17% on 4 values (mark 25%); bulk yttria-stabilised zirconia's static permittivity, 21% on 4 values (mark 20%) and 44% on 1 change with doping, which misses; doped tetragonal and cubic films' static permittivity, 41% on 6 values (mark 25%), which misses; yttria-stabilised zirconia's optical permittivity, 9% on 1 value (mark 10%).", "For HfO2 and its alloys alone, the sizes were off by these amounts: static permittivity −31 to +145% (8 values).", "For ZrO2 and its alloys alone, the sizes were off by these amounts: static permittivity −11 to +27% (6 values); optical permittivity +9% (1 value).", "Laboratories differ by up to about half on these permittivities. Stiffnesses, piezoelectric constants, strained films and uncompensated vacancies weren't checked against measurements.", "Against denser k-meshes, in one or two doped cells, the semilocal permittivities, stiffnesses and e33 moved by 0.2% at most, and the shears' e by under 2%, but the one k-point splits tetragonal HfO2's two equal principal values by up to 6%.", "In 16 polar cells VASP, along our DFT code's patterns of shifts, differed on average by 2.9% in the ions' part of ε33, 3.7% in e33 and 0.6% in C33.", "In 3 doped hafnias, the standard deviation between two or three quasi-random arrangements was 0 to 2% in the monoclinic phase's mean static permittivity, 1 to 5% in the polar one's, 18 to 39% in the tetragonal one's and 7 to 43% in e33.", "In 5 doped zirconias, the standard deviation between two or three quasi-random arrangements was 0 to 1% in the monoclinic phase's mean static permittivity, 1 to 10% in the polar one's, 2 to 7% in the tetragonal one's and 3 to 32% in e33."], "doubts": ["Some of these results are doubtful; see the notes after them."], "phases": {"polar orthorhombic (Pca2₁)": {"mean_static_permittivity": {"r²SCAN+rVV10": 26.2, "r²SCAN": 27.4, "PBEsol": 27.4, "LDA": 27.7, "HSE06": 27.2}, "static_permittivity_11_22_33": {"r²SCAN+rVV10": [23.0, 26.1, 29.6], "r²SCAN": [24.2, 26.8, 31.3], "PBEsol": [24.7, 27.4, 30.3], "LDA": [23.1, 28.1, 31.9], "HSE06": [23.6, 26.1, 31.9]}, "mean_optical_permittivity": {"r²SCAN+rVV10": 4.91, "r²SCAN": 4.87, "PBEsol": 5.36, "LDA": 5.41, "HSE06": 4.5}, "e33_C_per_m2": {"r²SCAN+rVV10": -1.09, "r²SCAN": -1.16, "PBEsol": -0.94, "LDA": -2.41, "HSE06": -1.42}, "e31_C_per_m2": {"r²SCAN+rVV10": -1.62, "r²SCAN": -1.94, "PBEsol": -1.5, "LDA": -3.25, "HSE06": -2.41}, "e32_C_per_m2": {"r²SCAN+rVV10": -0.92, "r²SCAN": -0.99, "PBEsol": -0.8, "LDA": -1.44, "HSE06": -1.15}, "e15_C_per_m2": {"r²SCAN+rVV10": -0.27, "r²SCAN": -0.38, "PBEsol": -0.24, "LDA": -0.51, "HSE06": -0.39}, "e24_C_per_m2": {"r²SCAN+rVV10": 0.19, "r²SCAN": 0.13, "PBEsol": 0.21, "LDA": 0.27, "HSE06": 0.08}, "d33_pm_per_V": {"r²SCAN+rVV10": -2.3, "r²SCAN": -3.3, "PBEsol": -1.9, "LDA": -38.6, "HSE06": -11.3}, "d31_pm_per_V": {"r²SCAN+rVV10": -6.5, "r²SCAN": -11.0, "PBEsol": -6.4, "LDA": -85.5, "HSE06": -33.3}, "d32_pm_per_V": {"r²SCAN+rVV10": 0.1, "r²SCAN": 1.2, "PBEsol": 0.3, "LDA": 36.9, "HSE06": 6.9}, "d15_pm_per_V": {"r²SCAN+rVV10": -7.0, "r²SCAN": -16.0, "PBEsol": -6.8, "LDA": -76.6, "HSE06": -34.6}, "d24_pm_per_V": {"r²SCAN+rVV10": 3.5, "r²SCAN": 3.1, "PBEsol": 3.9, "LDA": -7.7, "HSE06": 3.2}, "d33f_pm_per_V": {"r²SCAN+rVV10": -3.72, "r²SCAN": -4.25, "PBEsol": -3.31, "LDA": -16.81, "HSE06": -5.98}, "C11_C22_C33_GPa": {"r²SCAN+rVV10": [225, 305, 299], "r²SCAN": [194, 295, 284], "PBEsol": [216, 291, 284], "LDA": [183, 307, 274], "HSE06": [160, 291, 271]}, "C23_C13_C12_GPa": {"r²SCAN+rVV10": [118, 67, 113], "r²SCAN": [112, 50, 102], "PBEsol": [114, 67, 110], "LDA": [105, 36, 100], "HSE06": [102, 26, 86]}, "C44_C55_C66_GPa": {"r²SCAN+rVV10": [61, 41, 83], "r²SCAN": [54, 37, 77], "PBEsol": [59, 39, 78], "LDA": [62, 16, 88], "HSE06": [57, 31, 74]}, "Hill_bulk_and_shear_moduli_GPa": {"r²SCAN+rVV10": [155, 68], "r²SCAN": [133, 60], "PBEsol": [149, 65], "LDA": [101, 44], "HSE06": [94, 50]}, "gap_eV": {"r²SCAN+rVV10": 2.85, "r²SCAN": 2.91, "PBEsol": 2.51, "LDA": 2.4, "HSE06": 4.09}, "lattice_constants_A": {"r²SCAN+rVV10": [5.409, 4.986, 5.093], "r²SCAN": [5.444, 4.995, 5.113], "PBEsol": [5.402, 4.982, 5.09], "LDA": [5.316, 4.948, 5.04], "HSE06": [5.452, 4.988, 5.111]}, "what_explains_them_in_r²SCAN+rVV10": {"volume_per_cation_site_A3": 34.34, "density_g_per_cm3": 7.825, "by_element": {"W": {"coordination": 5.5, "bond_A": 1.898, "bader_charge_e": 3.15, "mean_born_charge_e": 7.01, "shift_against_O_pm_per_MV_per_cm": 0.83, "shift_against_O_pm_per_percent_of_strain": -0.23}, "Hf": {"coordination": 6.2, "bond_A": 2.109, "bader_charge_e": 2.73, "mean_born_charge_e": 5.33, "shift_against_O_pm_per_MV_per_cm": 0.95, "shift_against_O_pm_per_percent_of_strain": -0.99}, "Zr": {"coordination": 6.1, "bond_A": 2.117, "bader_charge_e": 2.69, "mean_born_charge_e": 5.41, "shift_against_O_pm_per_MV_per_cm": 1.15, "shift_against_O_pm_per_percent_of_strain": -0.99}, "O": {"coordination": 2.8, "bond_A": 2.064, "bader_charge_e": -1.3, "mean_born_charge_e": -2.62}}, "largest_shear_stress_that_the_held_shape_leaves_GPa": 1.3, "anions'_mean_polar_shift_A": 0.177, "vacancies'_and_guest_anions'_sites": [{"what": "cation vacancy", "bonded_sites": ["O", "O", "O", "O", "O", "O", "O"], "nearest_dopant_A": 3.6, "nearest_vacancy_A": 7.4}, {"what": "cation vacancy", "bonded_sites": ["O", "O", "O", "O", "O", "O", "O"], "nearest_dopant_A": 3.7, "nearest_vacancy_A": 7.4}], "effective_polar_frequency_per_cm": 290, "ions'_part_of_the_permittivity_33": {"linear": 24.6, "between fields of ±1 MV/cm": 24.7}, "with_the_ions_clamped": {"e33_C_per_m2": 0.34, "C33_GPa": 426}, "ions'_part_of_e33_C_per_m2": {"linear": -1.43, "between strains of ±0.5%": -1.43}}}, "tetragonal (P4₂/nmc)": {"mean_static_permittivity": {"r²SCAN+rVV10": 32.8, "r²SCAN": 31.0, "PBEsol": 30.6, "LDA": 28.6, "HSE06": 28.5}, "static_permittivity's_principal_values": {"r²SCAN+rVV10": [26.6, 28.5, 43.2], "r²SCAN": [27.5, 28.5, 36.9], "PBEsol": [25.9, 31.6, 34.4], "LDA": [25.9, 29.9, 30.1], "HSE06": [25.1, 27.1, 33.3]}, "mean_optical_permittivity": {"r²SCAN+rVV10": 5.0, "r²SCAN": 4.96, "PBEsol": 5.46, "LDA": 5.5, "HSE06": 4.59}, "Hill_bulk_and_shear_moduli_GPa": {"r²SCAN+rVV10": [168, 64]}, "gap_eV": {"r²SCAN+rVV10": 2.98, "r²SCAN": 3.09, "PBEsol": 2.48, "LDA": 2.4, "HSE06": 4.26}, "lattice_constants_A": {"r²SCAN+rVV10": [5.144, 5.071, 5.12], "r²SCAN": [5.156, 5.087, 5.142], "PBEsol": [5.145, 5.057, 5.109], "LDA": [5.099, 5.012, 5.062], "HSE06": [5.144, 5.081, 5.14]}, "share_of_Hf_and_Zr_with_eight_bonds_of_those_that_vacancies_allow": {"r²SCAN+rVV10": 0.54, "r²SCAN": 0.46, "PBEsol": 0.46, "LDA": 0.54, "HSE06": 0.46}, "what_explains_them_in_r²SCAN+rVV10": {"volume_per_cation_site_A3": 33.38, "density_g_per_cm3": 8.05, "by_element": {"W": {"coordination": 5.0, "bond_A": 1.876, "bader_charge_e": 3.11, "mean_born_charge_e": 6.6, "shift_against_O_pm_per_MV_per_cm": 0.67}, "Hf": {"coordination": 6.8, "bond_A": 2.141, "bader_charge_e": 2.74, "mean_born_charge_e": 5.33, "shift_against_O_pm_per_MV_per_cm": 0.98}, "Zr": {"coordination": 6.7, "bond_A": 2.145, "bader_charge_e": 2.69, "mean_born_charge_e": 5.39, "shift_against_O_pm_per_MV_per_cm": 0.95}, "O": {"coordination": 2.9, "bond_A": 2.084, "bader_charge_e": -1.3, "mean_born_charge_e": -2.59}}, "largest_shear_stress_that_the_held_shape_leaves_GPa": 0.4, "anions'_mean_tetragonal_shift_along_a_b_c_A": [0.22, 0.06, 0.16], "vacancies'_and_guest_anions'_sites": [{"what": "cation vacancy", "bonded_sites": ["O", "O", "O", "O", "O", "O", "O", "O"], "nearest_dopant_A": 3.6, "nearest_vacancy_A": 6.2}, {"what": "cation vacancy", "bonded_sites": ["O", "O", "O", "O", "O", "O", "O", "O"], "nearest_dopant_A": 3.6, "nearest_vacancy_A": 6.2}], "effective_polar_frequency_per_cm": 250, "ions'_part_of_the_permittivity_33": {"linear": 22.9, "between fields of ±1 MV/cm": 23.0}}}, "monoclinic (P2₁/c)": {"mean_static_permittivity": {"r²SCAN+rVV10": 19.3, "r²SCAN": 19.5, "PBEsol": 20.1, "LDA": 19.3, "HSE06": 18.7}, "static_permittivity's_principal_values": {"r²SCAN+rVV10": [16.8, 19.9, 21.1], "r²SCAN": [16.8, 20.4, 21.2], "PBEsol": [17.6, 20.7, 22.0], "LDA": [16.6, 19.5, 21.9], "HSE06": [16.2, 19.7, 20.2]}, "mean_optical_permittivity": {"r²SCAN+rVV10": 4.85, "r²SCAN": 4.8, "PBEsol": 5.27, "LDA": 5.35, "HSE06": 4.45}, "Hill_bulk_and_shear_moduli_GPa": {"r²SCAN+rVV10": [157, 79]}, "gap_eV": {"r²SCAN+rVV10": 3.1, "r²SCAN": 3.15, "PBEsol": 2.74, "LDA": 2.66, "HSE06": 4.34}, "lattice_constants_A": {"r²SCAN+rVV10": [5.296, 5.103, 5.165], "r²SCAN": [5.333, 5.125, 5.167], "PBEsol": [5.293, 5.105, 5.159], "LDA": [5.209, 5.051, 5.136], "HSE06": [5.334, 5.13, 5.157]}, "what_explains_them_in_r²SCAN+rVV10": {"angles_deg": [90.0, 90.0, 99.6], "volume_per_cation_site_A3": 34.4, "density_g_per_cm3": 7.811, "by_element": {"W": {"coordination": 4.9, "bond_A": 1.898, "bader_charge_e": 3.09, "mean_born_charge_e": 6.42, "shift_against_O_pm_per_MV_per_cm": 0.53}, "Hf": {"coordination": 6.6, "bond_A": 2.12, "bader_charge_e": 2.72, "mean_born_charge_e": 5.24, "shift_against_O_pm_per_MV_per_cm": 0.55}, "Zr": {"coordination": 6.6, "bond_A": 2.129, "bader_charge_e": 2.69, "mean_born_charge_e": 5.33, "shift_against_O_pm_per_MV_per_cm": 0.58}, "O": {"coordination": 3.0, "bond_A": 2.086, "bader_charge_e": -1.29, "mean_born_charge_e": -2.55}}, "largest_shear_stress_that_the_held_shape_leaves_GPa": 0.5, "vacancies'_and_guest_anions'_sites": [{"what": "cation vacancy", "bonded_sites": ["O", "O", "O", "O", "O", "O", "O"], "nearest_dopant_A": 3.3, "nearest_vacancy_A": 8.5}, {"what": "cation vacancy", "bonded_sites": ["O", "O", "O", "O", "O", "O", "O"], "nearest_dopant_A": 3.3, "nearest_vacancy_A": 8.5}], "effective_polar_frequency_per_cm": 344, "ions'_part_of_the_permittivity_33": {"linear": 15.2, "between fields of ±1 MV/cm": 15.2}}}}, "changes": {"from": "Hf0.5Zr0.5O2, stress-free", "the polar phase's mean static permittivity": {"r²SCAN+rVV10": 3.3, "r²SCAN": 3.8, "PBEsol": 3.2, "LDA": 5.0, "HSE06": 4.5, "methods_agree_on_the_sign": "yes"}, "the polar phase's e33, in C/m²": {"r²SCAN+rVV10": 0.43, "r²SCAN": 0.21, "PBEsol": 0.5, "LDA": -0.8, "HSE06": -0.07, "methods_agree_on_the_sign": "no"}, "the polar phase's d33 with its plane clamped, in pm/V": {"r²SCAN+rVV10": 0.16, "r²SCAN": -0.77, "PBEsol": 0.51, "LDA": -12.65, "HSE06": -2.66, "methods_agree_on_the_sign": "no"}, "the tetragonal phase's mean static permittivity": {"r²SCAN+rVV10": -27.4, "r²SCAN": -46.3, "PBEsol": -32.8, "LDA": -17.6, "HSE06": -34.4, "methods_agree_on_the_sign": "yes"}, "the monoclinic phase's mean static permittivity": {"r²SCAN+rVV10": 0.8, "r²SCAN": 0.7, "PBEsol": 0.7, "LDA": 0.8, "HSE06": 0.6, "methods_agree_on_the_sign": "yes"}}, "r²SCAN+rVV10_structure_of_the_polar_phase": {"cell_A": [[10.817, 0.0, 0.0], [0.0, 9.972, 0.0], [0.0, 0.0, 10.187]], "fractional_positions": {"W": "0.9660 0.0001 0.9846; 0.7962 0.4893 0.7396; 0.4565 0.5130 0.5000; 0.5375 0.2543 0.2625", "Hf": "0.9726 0.9936 0.4990; 0.0392 0.7594 0.2433; 0.9965 0.4918 0.5052; 0.7310 0.7633 0.5036; 0.7412 0.2603 0.5176; 0.5291 0.7604 0.2504; 0.4652 0.4964 0.0050; 0.5206 0.2624 0.7639; 0.2837 0.9948 0.2345; 0.2442 0.7335 0.9829; 0.2255 0.7805 0.5036; 0.2207 0.2457 0.9756", "Zr": "0.0070 0.7662 0.7483; 0.9939 0.4810 0.9973; 0.0201 0.2476 0.2611; 0.7447 0.9818 0.7546; 0.7660 0.9897 0.2535; 0.7196 0.7366 0.9847; 0.7899 0.5087 0.2503; 0.7354 0.2625 0.0115; 0.4889 0.9999 0.9794; 0.4813 0.9858 0.5216; 0.2624 0.9934 0.7524; 0.2617 0.4949 0.7550; 0.2547 0.4861 0.2586; 0.2154 0.2500 0.5009", "O": "0.8536 0.8450 0.8788; 0.8728 0.8571 0.6293; 0.8566 0.8577 0.3799; 0.9279 0.8790 0.1246; 0.9396 0.5853 0.8142; 0.8228 0.5985 0.5847; 0.9456 0.6017 0.3272; 0.8335 0.5970 0.0742; 0.8394 0.3783 0.8838; 0.8932 0.3694 0.6279; 0.8571 0.3651 0.3836; 0.9033 0.3468 0.1243; 0.9094 0.0835 0.8410; 0.8153 0.0932 0.5811; 0.9253 0.0853 0.3154; 0.8150 0.0834 0.0709; 0.6170 0.8850 0.8865; 0.6304 0.8872 0.6220; 0.6100 0.8959 0.3791; 0.6754 0.8553 0.1402; 0.6915 0.6068 0.8199; 0.5768 0.6205 0.5516; 0.6875 0.6528 0.3317; 0.5739 0.6370 0.0844; 0.5898 0.3698 0.9227; 0.6689 0.3779 0.6736; 0.5770 0.3719 0.4122; 0.6653 0.3709 0.1701; 0.6655 0.1442 0.8522; 0.5749 0.1559 0.5937; 0.6861 0.1622 0.3393; 0.5782 0.1453 0.1134; 0.3384 0.8869 0.9044; 0.3633 0.8645 0.6242; 0.3649 0.8696 0.3771; 0.4339 0.8884 0.1381; 0.3858 0.6091 0.8705; 0.3235 0.6081 0.5695; 0.4363 0.5951 0.3359; 0.3226 0.5961 0.1058; 0.3595 0.3497 0.8843; 0.4200 0.3950 0.6451; 0.3373 0.3836 0.4081; 0.4242 0.3607 0.1699; 0.4272 0.0968 0.8150; 0.3212 0.1078 0.5795; 0.4422 0.1250 0.3359; 0.3263 0.1095 0.0708; 0.0873 0.8941 0.8997; 0.1170 0.9125 0.6329; 0.1096 0.8968 0.3793; 0.1863 0.8580 0.1392; 0.1729 0.6756 0.8050; 0.0655 0.6704 0.5714; 0.1884 0.6558 0.3376; 0.0795 0.6436 0.0735; 0.1307 0.4163 0.8804; 0.1517 0.4108 0.6105; 0.1023 0.3968 0.3673; 0.1459 0.3696 0.1245; 0.1722 0.1506 0.8178; 0.0487 0.1725 0.5102; 0.1933 0.1592 0.3054; 0.0625 0.1249 0.0658"}}, "notes_on_the_results": {"doubts": ["In r²SCAN+rVV10, r²SCAN, PBEsol and HSE06 the polar cell lies 25 to 29% of the way from the pure phase to the monoclinic phase, so its piezoelectric constants can be far from an undistorted one's.", "The polar phase's softest strain has a modulus of 38 GPa in r²SCAN+rVV10, 25 GPa in r²SCAN, 36 GPa in PBEsol, 6 GPa in LDA and 11 GPa in HSE06, so the constants d that involve it are uncertain.", "The methods disagree widely on the polar phase's e33, in C/m²: from -2.41 to -0.94.", "In every method the tetragonal cell has distorted with the cell's own period, and only 46 to 54% of the Hf and Zr that could have eight bonds keep them. That can halve its permittivity."]}, "run_times": ["one phase's search with PET-MAD, and its r²SCAN+rVV10 relaxations in our DFT code, 2 runs (94 atoms): 700 to 958 s each on 4 vCPUs (AMD EPYC).", "one phase's search with PET-MAD, and its r²SCAN+rVV10 relaxations in our DFT code, 4 runs (94 atoms): 750 to 1,860 s each on 8 vCPUs (AMD EPYC).", "r²SCAN+rVV10 relaxations and responses to fields and strains, for 3 phases, in our DFT code (94 atoms): 2,873 s on 16 vCPUs (AMD EPYC).", "the phases relaxed again in r²SCAN, in our DFT code, with steps from PET-MAD (94 atoms): 189 s on 8 vCPUs (AMD EPYC).", "r²SCAN relaxations and responses to fields and strains, for 3 phases, in our DFT code (94 atoms): 1,540 s on 16 vCPUs (AMD EPYC).", "the phases relaxed again in PBEsol, in our DFT code, with steps from PET-MAD (94 atoms): 129 s on 8 vCPUs (AMD EPYC).", "PBEsol relaxations and responses to fields and strains, for 3 phases, in our DFT code (94 atoms): 1,110 s on 16 vCPUs (AMD EPYC).", "the phases relaxed again in LDA, in our DFT code, with steps from PET-MAD (94 atoms): 178 s on 8 vCPUs (AMD EPYC).", "LDA relaxations and responses to fields and strains, for 3 phases, in our DFT code (94 atoms): 1,226 s on 16 vCPUs (AMD EPYC).", "HSE06 relaxations and responses to fields and strains, for 3 phases, in our DFT code (94 atoms): 515 s on one H200."]}